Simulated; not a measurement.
{"formula": "CeTiO4", "space_group": "P2/c", "property": "band gap", "method": {"name": "HSE06, without phonons or spin–orbit coupling, but for the values that name the coupling", "program": "dft", "known_error": "In our three tests on gaps that end in an empty f level, HSE06 without spin–orbit coupling lay 0 to 1.1 eV above the measured optical gap."}, "notes": ["HSE06's band edges were sought on its k-mesh, at points where the ground state's bands lie at or near their edges, and where its own levels pointed to a narrower gap. So a place that symmetry doesn't fix is usually taken from those bands, and is only rough.", "Coordinates of k are in the reciprocal axes of the conventional cell."], "values": {"band_gap_eV": 3.27, "gap_type": "indirect", "valence_top_at": "near k = (0.32, 0.5, −0.3)", "conduction_bottom_at": "zone-boundary point k = (0.5, 0, 0)", "least_direct_gap_eV": 3.43, "least_direct_gap_at": "near k = (0.32, 0.5, −0.3)", "band_gap_with_spin_orbit_eV": 3.19}, "structure": {"cell": {"a": 5.06, "b": 5.446, "c": 5.286, "beta": 98.13}, "sites": [["Ce", "2e", 0, 0.2351, 0.25], ["Ti", "2f", 0.5, 0.6804, 0.25], ["O", "4g", 0.249, 0.0912, 0.6057], ["O", "4g", 0.2685, 0.4375, 0.9942]], "relaxed_in": "r²SCAN", "starting_structure": "a calculated one from the Alexandria database"}, "ground_state": {"method": "r²SCAN", "program": "dft", "energy_above_hull_meV_per_atom": 28, "band_gap_eV": 1.88, "magnetic_order": "none"}, "notes_on_the_results": {"notes": ["The gap with spin–orbit coupling is HSE06's, less the 0.08 eV that the coupling takes from the gap in r²SCAN on this structure."]}, "run_times": {"this_property": ["HSE06 single point with band energies (12 atoms, 72 k-points, bands at 7 k-points): 1.7 min on 16 vCPUs (AMD EPYC).", "r²SCAN+SOC single point with band energies (12 atoms, 72 k-points, with a search for the band edges over many further k-points): 8 s on 16 vCPUs (AMD EPYC).", "Together these used 30 vCPU-minutes.", "Of these, the runs added for a study of the band edges with spin–orbit coupling (methods run: r²SCAN+SOC) used 2.1 vCPU-minutes.", "A calculation may also rest on runs that weren't added for it."]}}